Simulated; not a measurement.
{"material": "amorphous Si₀.₅Ta₀.₅O₁.₉₃N₀.₂₁ on GaN", "family": "amorphous insulators on GaN and silicon carbide", "design": {"channel": "GaN", "host": "Si", "guest": "Ta", "share": 0.5, "nitrogen": 0.1}, "what": "one periodic stack of amorphous Si₀.₅Ta₀.₅O₁.₉₃N₀.₂₁ and GaN(0001), with two interfaces", "formula": "Ga120Ta18H18N128O78Si18", "method": "Quenched from the melt with the learned potential PET-MAD, and partly relaxed in r²SCAN with the channel's inner planes held. The barriers use this stack's line-up, HSE06 edges for the channel, and dielectric-dependent PBE0 edges for the vibrating glass. The channel is two mirrored halves, whose backs are capped with hydrogen and face each other across a gap.", "check_against_measurements": {"summary": "Barriers for holes were compared with 18 photoemission values from three groups, mostly of simple oxides on GaN. A change of insulator within one group's values was 0.63 eV off, against 1.03 eV for predicting no change, but among the metal oxides alone it was hardly better than predicting no change. Barriers for electrons failed the same check (1.6 eV off, no better than no change), and oxynitrides, the interface's own dipole and the other properties are unchecked.", "properties": {"barrier for holes": {"bar": "missed, with an error in a change of 0.63 eV, where 0.5 was allowed and predicting no change gives 1.03", "least_change_taken_as_resolved": "0.65 eV"}}, "failed": {"barrier for electrons": "an error in a change of 1.63 eV, against a bar of 0.50 and 1.60 for predicting no change"}}, "known_limit": "Against 12 measured cases on GaN and SiC, ten of this method's conduction edges were within about 0.8 eV, as often high as low. MgO's was about 3 eV too low, and that of an oxide of Al and Ti 1.5 eV too high. So a change in the barrier for electrons between insulators was no better than predicting none.", "caveats": ["By our own rule, a cell is partly crystallised if its cations' strongest Bragg peak is over half a perfect crystal's. Glassy ones have 0.15 to 0.4 of it, and some lie between.", "The hybrid's gaps of these glasses can miss those of real films by about 2 eV either way. Silica's is 9.9 eV against a measured 8.9 (Afanas'ev and Stesmans, 2000), and MgO's barriers on GaN are 2.3 eV for holes and 0.1 for electrons, against a measured 1.2 and 2.8 (Supardan and colleagues, 2019)."], "against_photoemission": "This very pair wasn't compared. In the check's SiO₂ on GaN, the barrier for holes is within 0.1 eV of the median of 2 series of measurements (whose values span 1.2 eV). In the check's Ta₂O₅ on GaN, the insulator's conduction edge over the channel's valence edge is 0.78 eV above one group's measured value, and the barrier for holes is 0.44 eV above one group's measured value. Nitrogen moves the valence edge, and this design may miss by another amount.", "quench_ps": 13.8, "partly_crystallised": false, "strongest_bragg_peak_of_the_cations": 0.23, "barriers_ev": {"electrons": 1.138, "holes": 1.858}, "r2scan_gap_at_one_k_point_ev": 2.172, "largest_force_left_ev_angstrom": 0.111, "structure_from_learned_potential": {"lattice_angstrom": [[9.567, 5.524, 0.0], [-9.567, 5.524, 0.0], [0.0, 0.0, 47.191]], "sites_fractional": [["Ga", 0.994, 0.4907, 0.5912], ["Ga", 0.162, 0.8227, 0.5938], ["Ga", 0.0083, 0.995, 0.5965], ["Ga", 0.1751, 0.3343, 0.5988], ["Ga", 0.3265, 0.6629, 0.5942], ["Ga", 0.3418, 0.1687, 0.5952], ["Ga", 0.5011, 0.4955, 0.592], ["Ga", 0.6491, 0.819, 0.5945], ["Ga", 0.4961, 0.9971, 0.5953], ["Ga", 0.6706, 0.3327, 0.5944], ["Ga", 0.8322, 0.6773, 0.5931], ["Ga", 0.8347, 0.151, 0.5979], ["N", 0.1619, 0.6585, 0.5792], ["N", 0.3287, 0.9955, 0.5814], ["N", 0.1712, 0.1672, 0.5833], ["N", 0.3338, 0.4986, 0.5815], ["N", 0.4925, 0.8308, 0.5805], ["N", 0.5038, 0.3307, 0.5795], ["N", 0.6608, 0.6635, 0.5791], ["N", 0.8312, 0.9858, 0.5822], ["N", 0.6713, 0.1627, 0.5831], ["N", 0.8324, 0.5052, 0.5811], ["N", 0.0036, 0.8336, 0.5795], ["N", 0.0002, 0.3212, 0.5829], ["Ga", 0.1666, 0.6665, 0.5387], ["Ga", 0.3326, 0.9996, 0.5399], ["Ga", 0.1673, 0.167, 0.5408], ["Ga", 0.3326, 0.4994, 0.5399], ["Ga", 0.4992, 0.8332, 0.5394], ["Ga", 0.5004, 0.3326, 0.5389], ["Ga", 0.6661, 0.6668, 0.5386], ["Ga", 0.8334, 0.9977, 0.5405], ["Ga", 0.6679, 0.1658, 0.5406], ["Ga", 0.8328, 0.5011, 0.5394], ["Ga", 0.0008, 0.8342, 0.539], ["Ga", 0.0003, 0.3297, 0.5405], ["N", 0.0, 0.5, 0.526], ["N", 0.1667, 0.8333, 0.526], ["N", 0.0, 0.0, 0.526], ["N", 0.1667, 0.3333, 0.526], ["N", 0.3333, 0.6667, 0.526], ["N", 0.3333, 0.1667, 0.526], ["N", 0.5, 0.5, 0.526], ["N", 0.6667, 0.8333, 0.526], ["N", 0.5, 0.0, 0.526], ["N", 0.6667, 0.3333, 0.526], ["N", 0.8333, 0.6667, 0.526], ["N", 0.8333, 0.1667, 0.526], ["Ga", 0.0, 0.5, 0.4845], ["Ga", 0.1667, 0.8333, 0.4845], ["Ga", 0.0, 0.0, 0.4845], ["Ga", 0.1667, 0.3333, 0.4845], ["Ga", 0.3333, 0.6667, 0.4845], ["Ga", 0.3333, 0.1667, 0.4845], ["Ga", 0.5, 0.5, 0.4845], ["Ga", 0.6667, 0.8333, 0.4845], ["Ga", 0.5, 0.0, 0.4845], ["Ga", 0.6667, 0.3333, 0.4845], ["Ga", 0.8333, 0.6667, 0.4845], ["Ga", 0.8333, 0.1667, 0.4845], ["N", 0.1667, 0.6667, 0.4709], ["N", 0.3333, 1.0, 0.4709], ["N", 0.1667, 0.1667, 0.4709], ["N", 0.3333, 0.5, 0.4709], ["N", 0.5, 0.8333, 0.4709], ["N", 0.5, 0.3333, 0.4709], ["N", 0.6667, 0.6667, 0.4709], ["N", 0.8333, 1.0, 0.4709], ["N", 0.6667, 0.1667, 0.4709], ["N", 0.8333, 0.5, 0.4709], ["N", 0.0, 0.8333, 0.4709], ["N", 1.0, 0.3333, 0.4709], ["Ga", 0.1667, 0.6667, 0.4294], ["Ga", 0.3333, 1.0, 0.4294], ["Ga", 0.1667, 0.1667, 0.4294], ["Ga", 0.3333, 0.5, 0.4294], ["Ga", 0.5, 0.8333, 0.4294], ["Ga", 0.5, 0.3333, 0.4294], ["Ga", 0.6667, 0.6667, 0.4294], ["Ga", 0.8333, 1.0, 0.4294], ["Ga", 0.6667, 0.1667, 0.4294], ["Ga", 0.8333, 0.5, 0.4294], ["Ga", 0.0, 0.8333, 0.4294], ["Ga", 1.0, 0.3333, 0.4294], ["N", 0.0, 0.5, 0.4159], ["N", 0.1667, 0.8333, 0.4159], ["N", 0.0, 0.0, 0.4159], ["N", 0.1667, 0.3333, 0.4159], ["N", 0.3333, 0.6667, 0.4159], ["N", 0.3333, 0.1667, 0.4159], ["N", 0.5, 0.5, 0.4159], ["N", 0.6667, 0.8333, 0.4159], ["N", 0.5, 0.0, 0.4159], ["N", 0.6667, 0.3333, 0.4159], ["N", 0.8333, 0.6667, 0.4159], ["N", 0.8333, 0.1667, 0.4159], ["Ga", 0.0, 0.5, 0.3744], ["Ga", 0.1667, 0.8333, 0.3744], ["Ga", 0.0, 0.0, 0.3744], ["Ga", 0.1667, 0.3333, 0.3744], ["Ga", 0.3333, 0.6667, 0.3744], ["Ga", 0.3333, 0.1667, 0.3744], ["Ga", 0.5, 0.5, 0.3744], ["Ga", 0.6667, 0.8333, 0.3744], ["Ga", 0.5, 0.0, 0.3744], ["Ga", 0.6667, 0.3333, 0.3744], ["Ga", 0.8333, 0.6667, 0.3744], ["Ga", 0.8333, 0.1667, 0.3744], ["N", 0.1667, 0.6667, 0.3608], ["N", 0.3333, 1.0, 0.3608], ["N", 0.1667, 0.1667, 0.3608], ["N", 0.3333, 0.5, 0.3608], ["N", 0.5, 0.8333, 0.3608], ["N", 0.5, 0.3333, 0.3608], ["N", 0.6667, 0.6667, 0.3608], ["N", 0.8333, 1.0, 0.3608], ["N", 0.6667, 0.1667, 0.3608], ["N", 0.8333, 0.5, 0.3608], ["N", 0.0, 0.8333, 0.3608], ["N", 1.0, 0.3333, 0.3608], ["H", 0.3333, 1.0, 0.3392], ["H", 0.1667, 0.1667, 0.3392], ["H", 0.3333, 0.5, 0.3392], ["H", 0.5, 0.8333, 0.3392], ["H", 0.6667, 0.6667, 0.3392], ["H", 0.6667, 0.1667, 0.3392], ["H", 0.8333, 0.5, 0.3392], ["H", 0.0, 0.8333, 0.3392], ["H", 1.0, 0.3333, 0.3392], ["Ga", 0.9995, 0.502, 0.0001], ["Ga", 0.1659, 0.8442, 0.9978], ["Ga", 0.9936, 0.9993, 0.0015], ["Ga", 0.1644, 0.3338, 0.0038], ["Ga", 0.3297, 0.6705, 0.0011], ["Ga", 0.3427, 0.1729, 0.0011], ["Ga", 0.4952, 0.5, 0.9964], ["Ga", 0.6654, 0.8337, 0.001], ["Ga", 0.4989, 0.0048, 0.9971], ["Ga", 0.668, 0.3446, 0.9991], ["Ga", 0.8392, 0.6709, 0.0025], ["Ga", 0.8246, 0.1646, 0.0019], ["N", 0.1629, 0.6734, 0.0123], ["N", 0.3358, 0.0021, 0.0138], ["N", 0.1681, 0.168, 0.0127], ["N", 0.329, 0.5024, 0.0135], ["N", 0.4988, 0.8379, 0.0137], ["N", 0.5016, 0.3421, 0.0141], ["N", 0.665, 0.6654, 0.0126], ["N", 0.8276, 0.001, 0.015], ["N", 0.6598, 0.1715, 0.0128], ["N", 0.8367, 0.5011, 0.0152], ["N", 0.0027, 0.8406, 0.015], ["N", 0.9977, 0.3317, 0.0145], ["Ga", 0.1657, 0.6682, 0.0542], ["Ga", 0.3341, 0.9993, 0.0545], ["Ga", 0.1673, 0.1662, 0.0551], ["Ga", 0.3344, 0.5012, 0.0551], ["Ga", 0.5002, 0.8352, 0.0547], ["Ga", 0.501, 0.3353, 0.0547], ["Ga", 0.6658, 0.6657, 0.0543], ["Ga", 0.8322, 0.9998, 0.0557], ["Ga", 0.664, 0.167, 0.0544], ["Ga", 0.8335, 0.4992, 0.0555], ["Ga", 0.0013, 0.8341, 0.0554], ["Ga", 0.9993, 0.3334, 0.0557], ["N", 0.0, 0.5, 0.0686], ["N", 0.1667, 0.8333, 0.0686], ["N", 0.0, 0.0, 0.0686], ["N", 0.1667, 0.3333, 0.0686], ["N", 0.3333, 0.6667, 0.0686], ["N", 0.3333, 0.1667, 0.0686], ["N", 0.5, 0.5, 0.0686], ["N", 0.6667, 0.8333, 0.0686], ["N", 0.5, 0.0, 0.0686], ["N", 0.6667, 0.3333, 0.0686], ["N", 0.8333, 0.6667, 0.0686], ["N", 0.8333, 0.1667, 0.0686], ["Ga", 0.0, 0.5, 0.1101], ["Ga", 0.1667, 0.8333, 0.1101], ["Ga", 0.0, 0.0, 0.1101], ["Ga", 0.1667, 0.3333, 0.1101], ["Ga", 0.3333, 0.6667, 0.1101], ["Ga", 0.3333, 0.1667, 0.1101], ["Ga", 0.5, 0.5, 0.1101], ["Ga", 0.6667, 0.8333, 0.1101], ["Ga", 0.5, 0.0, 0.1101], ["Ga", 0.6667, 0.3333, 0.1101], ["Ga", 0.8333, 0.6667, 0.1101], ["Ga", 0.8333, 0.1667, 0.1101], ["N", 0.1667, 0.6667, 0.1236], ["N", 0.3333, 1.0, 0.1236], ["N", 0.1667, 0.1667, 0.1236], ["N", 0.3333, 0.5, 0.1236], ["N", 0.5, 0.8333, 0.1236], ["N", 0.5, 0.3333, 0.1236], ["N", 0.6667, 0.6667, 0.1236], ["N", 0.8333, 1.0, 0.1236], ["N", 0.6667, 0.1667, 0.1236], ["N", 0.8333, 0.5, 0.1236], ["N", 0.0, 0.8333, 0.1236], ["N", 1.0, 0.3333, 0.1236], ["Ga", 0.1667, 0.6667, 0.1651], ["Ga", 0.3333, 1.0, 0.1651], ["Ga", 0.1667, 0.1667, 0.1651], ["Ga", 0.3333, 0.5, 0.1651], ["Ga", 0.5, 0.8333, 0.1651], ["Ga", 0.5, 0.3333, 0.1651], ["Ga", 0.6667, 0.6667, 0.1651], ["Ga", 0.8333, 1.0, 0.1651], ["Ga", 0.6667, 0.1667, 0.1651], ["Ga", 0.8333, 0.5, 0.1651], ["Ga", 0.0, 0.8333, 0.1651], ["Ga", 1.0, 0.3333, 0.1651], ["N", 0.0, 0.5, 0.1787], ["N", 0.1667, 0.8333, 0.1787], ["N", 0.0, 0.0, 0.1787], ["N", 0.1667, 0.3333, 0.1787], ["N", 0.3333, 0.6667, 0.1787], ["N", 0.3333, 0.1667, 0.1787], ["N", 0.5, 0.5, 0.1787], ["N", 0.6667, 0.8333, 0.1787], ["N", 0.5, 0.0, 0.1787], ["N", 0.6667, 0.3333, 0.1787], ["N", 0.8333, 0.6667, 0.1787], ["N", 0.8333, 0.1667, 0.1787], ["Ga", 0.0, 0.5, 0.2201], ["Ga", 0.1667, 0.8333, 0.2201], ["Ga", 0.0, 0.0, 0.2201], ["Ga", 0.1667, 0.3333, 0.2201], ["Ga", 0.3333, 0.6667, 0.2201], ["Ga", 0.3333, 0.1667, 0.2201], ["Ga", 0.5, 0.5, 0.2201], ["Ga", 0.6667, 0.8333, 0.2201], ["Ga", 0.5, 0.0, 0.2201], ["Ga", 0.6667, 0.3333, 0.2201], ["Ga", 0.8333, 0.6667, 0.2201], ["Ga", 0.8333, 0.1667, 0.2201], ["N", 0.1667, 0.6667, 0.2337], ["N", 0.3333, 1.0, 0.2337], ["N", 0.1667, 0.1667, 0.2337], ["N", 0.3333, 0.5, 0.2337], ["N", 0.5, 0.8333, 0.2337], ["N", 0.5, 0.3333, 0.2337], ["N", 0.6667, 0.6667, 0.2337], ["N", 0.8333, 1.0, 0.2337], ["N", 0.6667, 0.1667, 0.2337], ["N", 0.8333, 0.5, 0.2337], ["N", 0.0, 0.8333, 0.2337], ["N", 1.0, 0.3333, 0.2337], ["H", 0.3333, 1.0, 0.2553], ["H", 0.1667, 0.1667, 0.2553], ["H", 0.3333, 0.5, 0.2553], ["H", 0.5, 0.8333, 0.2553], ["H", 0.6667, 0.6667, 0.2553], ["H", 0.6667, 0.1667, 0.2553], ["H", 0.8333, 0.5, 0.2553], ["H", 0.0, 0.8333, 0.2553], ["H", 1.0, 0.3333, 0.2553], ["Ta", 0.1227, 0.622, 0.6503], ["N", 0.5042, 0.5113, 0.7333], ["O", 0.8969, 0.2936, 0.9141], ["O", 0.8666, 0.6927, 0.7221], ["Ta", 0.5949, 0.4126, 0.656], ["O", 0.0443, 0.8258, 0.9058], ["O", 0.419, 0.5349, 0.8313], ["O", 0.8159, 0.1894, 0.9637], ["O", 0.7065, 0.6024, 0.9253], ["O", 0.4425, 0.4077, 0.8914], ["O", 0.879, 0.5162, 0.9232], ["Si", 0.4223, 0.0822, 0.652], ["N", 0.1527, 0.6694, 0.8765], ["N", 0.4884, 0.7001, 0.9097], ["Ta", 0.5203, 0.0812, 0.9006], ["O", 0.3766, 0.8544, 0.9054], ["Si", 0.4521, 0.8418, 0.7156], ["N", 0.1117, 0.7778, 0.6327], ["Si", 0.4409, 0.7192, 0.6557], ["O", 0.5077, 0.9937, 0.956], ["O", 0.1702, 0.3504, 0.6905], ["O", 0.4768, 0.0667, 0.865], ["O", 0.0595, 0.4299, 0.8428], ["Si", 0.303, 0.4037, 0.6671], ["O", 0.9816, 0.2088, 0.8113], ["Si", 0.2654, 0.0548, 0.9446], ["O", 0.6968, 0.3586, 0.6331], ["O", 0.0112, 0.8113, 0.6792], ["O", 0.4674, 0.9896, 0.6336], ["O", 0.383, 0.177, 0.9635], ["Ta", 0.791, 0.8975, 0.6468], ["O", 0.9946, 0.5277, 0.7785], ["Si", 0.6776, 0.976, 0.7962], ["O", 0.8508, 0.6554, 0.7889], ["O", 0.1888, 0.9078, 0.9609], ["Ta", 0.6459, 0.2054, 0.7121], ["O", 0.5363, 0.7689, 0.7274], ["O", 0.9964, 0.4731, 0.6301], ["O", 0.1452, 0.2544, 0.855], ["Ta", 0.9135, 0.7828, 0.7576], ["O", 0.1505, 0.5134, 0.7394], ["O", 0.6138, 0.3611, 0.7112], ["O", 0.5044, 0.3421, 0.7898], ["Si", 0.7925, 0.5528, 0.9462], ["O", 0.0756, 0.537, 0.6872], ["O", 0.7277, 0.7593, 0.7574], ["Ta", 0.4608, 0.7187, 0.8099], ["O", 0.8965, 0.6769, 0.9663], ["O", 0.4748, 0.6036, 0.7775], ["O", 0.8418, 0.0823, 0.6349], ["Ta", 0.3974, 0.3897, 0.7675], ["O", 0.881, 0.1752, 0.8646], ["Si", 0.8187, 0.3882, 0.9024], ["O", 0.2796, 0.6832, 0.7945], ["O", 0.8154, 0.0313, 0.7773], ["Ta", 0.4917, 0.821, 0.9426], ["O", 0.8241, 0.7742, 0.6259], ["Ta", 0.0178, 0.1437, 0.7757], ["O", 0.0176, 0.4657, 0.9624], ["Si", 0.1103, 0.9036, 0.6528], ["O", 0.9826, 0.6137, 0.8301], ["O", 0.1365, 0.0795, 0.8031], ["O", 0.4271, 0.8115, 0.6817], ["O", 0.6382, 0.8284, 0.9623], ["Ta", 0.3453, 0.687, 0.8818], ["O", 0.1828, 0.9392, 0.8525], ["Ta", 0.2717, 0.0797, 0.8247], ["O", 0.837, 0.2838, 0.7064], ["O", 0.4102, 0.0796, 0.8019], ["O", 0.0093, 0.2355, 0.7417], ["O", 0.5464, 0.5003, 0.63], ["Si", 0.8398, 0.1305, 0.8972], ["O", 0.3119, 0.7879, 0.7342], ["Si", 0.8951, 0.5455, 0.8011], ["O", 0.0736, 0.2661, 0.9504], ["O", 0.3727, 0.2507, 0.8425], ["O", 0.7562, 0.3936, 0.8068], ["O", 0.9267, 0.0712, 0.9125], ["O", 0.5457, 0.1713, 0.6759], ["O", 0.6696, 0.1125, 0.8071], ["O", 0.526, 0.8709, 0.7814], ["Si", 0.0225, 0.5437, 0.8559], ["O", 0.554, 0.0112, 0.7182], ["Si", 0.8499, 0.7239, 0.6892], ["O", 0.053, 0.9974, 0.6368], ["Si", 0.4695, 0.3703, 0.7136], ["N", 0.2995, 0.6651, 0.6341], ["O", 0.0927, 0.7843, 0.7608], ["O", 0.6541, 0.2761, 0.9039], ["Si", 0.0269, 0.1025, 0.9401], ["N", 0.598, 0.8032, 0.6376], ["Ta", 0.1937, 0.8612, 0.888], ["O", 0.1687, 0.1113, 0.9306], ["O", 0.4187, 0.2026, 0.6322], ["Si", 0.0133, 0.2656, 0.843], ["Si", 0.5692, 0.6717, 0.7469], ["O", 0.6736, 0.0371, 0.9025], ["O", 0.794, 0.8362, 0.6847], ["Ta", 0.5169, 0.5451, 0.9226], ["Ta", 0.0467, 0.3783, 0.7126], ["O", 0.2675, 0.9972, 0.6664], ["O", 0.4155, 0.7634, 0.8467], ["N", 0.453, 0.4939, 0.9582], ["N", 0.4149, 0.3498, 0.6799], ["O", 0.214, 0.3179, 0.7783], ["O", 0.3377, 0.6985, 0.9624], ["O", 0.0026, 0.9783, 0.7573], ["O", 0.3333, 0.0443, 0.9134], ["O", 0.2661, 0.4941, 0.8809], ["O", 0.9514, 0.9926, 0.9644], ["O", 0.3645, 0.2569, 0.7376], ["Ta", 0.1746, 0.6693, 0.7623], ["Ta", 0.6025, 0.2279, 0.792], ["O", 0.6879, 0.4107, 0.9629], ["O", 0.4043, 0.5731, 0.6714], ["O", 0.7459, 0.577, 0.6736], ["O", 0.2325, 0.3526, 0.6364], ["Ta", 0.3388, 0.3935, 0.8587], ["Si", 0.9542, 0.3129, 0.95], ["O", 0.6541, 0.855, 0.8199], ["O", 0.637, 0.2219, 0.7543], ["O", 0.8731, 0.442, 0.8714]]}, "structure_after_r2scan": {"lattice_angstrom": [[9.567, 5.524, 0.0], [-9.567, 5.524, 0.0], [0.0, 0.0, 47.191]], "sites_fractional": [["Ga", 0.9966, 0.4917, 0.5915], ["Ga", 0.1647, 0.8235, 0.5931], ["Ga", 0.0106, 0.995, 0.5965], ["Ga", 0.1775, 0.334, 0.5985], ["Ga", 0.3286, 0.6626, 0.5938], ["Ga", 0.3441, 0.1688, 0.595], ["Ga", 0.5034, 0.4953, 0.5923], ["Ga", 0.6514, 0.8199, 0.5943], ["Ga", 0.4976, 0.9966, 0.5951], ["Ga", 0.6723, 0.3319, 0.5941], ["Ga", 0.8339, 0.6766, 0.5929], ["Ga", 0.8367, 0.1506, 0.598], ["N", 0.1638, 0.6583, 0.5789], ["N", 0.3315, 0.9967, 0.581], ["N", 0.1732, 0.1671, 0.5831], ["N", 0.3362, 0.4982, 0.5814], ["N", 0.4946, 0.8309, 0.5804], ["N", 0.506, 0.331, 0.5795], ["N", 0.6625, 0.6636, 0.5792], ["N", 0.8333, 0.9859, 0.582], ["N", 0.6731, 0.1621, 0.5829], ["N", 0.8346, 0.505, 0.581], ["N", 0.0049, 0.8335, 0.5793], ["N", 0.002, 0.3217, 0.5832], ["Ga", 0.1667, 0.6663, 0.5386], ["Ga", 0.333, 0.9999, 0.5398], ["Ga", 0.1675, 0.1669, 0.5408], ["Ga", 0.333, 0.4994, 0.5398], ["Ga", 0.4994, 0.8333, 0.5393], ["Ga", 0.5006, 0.3328, 0.5389], ["Ga", 0.6662, 0.6668, 0.5386], ["Ga", 0.8336, 0.9978, 0.5405], ["Ga", 0.6681, 0.1656, 0.5405], ["Ga", 0.8332, 0.5013, 0.5394], ["Ga", 0.0009, 0.8343, 0.5389], ["Ga", 0.0005, 0.3299, 0.5406], ["N", 0.0, 0.5, 0.526], ["N", 0.1667, 0.8333, 0.526], ["N", 0.0, 0.0, 0.526], ["N", 0.1667, 0.3333, 0.526], ["N", 0.3333, 0.6667, 0.526], ["N", 0.3333, 0.1667, 0.526], ["N", 0.5, 0.5, 0.526], ["N", 0.6667, 0.8333, 0.526], ["N", 0.5, 0.0, 0.526], ["N", 0.6667, 0.3333, 0.526], ["N", 0.8333, 0.6667, 0.526], ["N", 0.8333, 0.1667, 0.526], ["Ga", 0.0, 0.5, 0.4845], ["Ga", 0.1667, 0.8333, 0.4845], ["Ga", 0.0, 0.0, 0.4845], ["Ga", 0.1667, 0.3333, 0.4845], ["Ga", 0.3333, 0.6667, 0.4845], ["Ga", 0.3333, 0.1667, 0.4845], ["Ga", 0.5, 0.5, 0.4845], ["Ga", 0.6667, 0.8333, 0.4845], ["Ga", 0.5, 0.0, 0.4845], ["Ga", 0.6667, 0.3333, 0.4845], ["Ga", 0.8333, 0.6667, 0.4845], ["Ga", 0.8333, 0.1667, 0.4845], ["N", 0.1667, 0.6667, 0.4709], ["N", 0.3333, 1.0, 0.4709], ["N", 0.1667, 0.1667, 0.4709], ["N", 0.3333, 0.5, 0.4709], ["N", 0.5, 0.8333, 0.4709], ["N", 0.5, 0.3333, 0.4709], ["N", 0.6667, 0.6667, 0.4709], ["N", 0.8333, 1.0, 0.4709], ["N", 0.6667, 0.1667, 0.4709], ["N", 0.8333, 0.5, 0.4709], ["N", 0.0, 0.8333, 0.4709], ["N", 1.0, 0.3333, 0.4709], ["Ga", 0.1667, 0.6667, 0.4294], ["Ga", 0.3333, 1.0, 0.4294], ["Ga", 0.1667, 0.1667, 0.4294], ["Ga", 0.3333, 0.5, 0.4294], ["Ga", 0.5, 0.8333, 0.4294], ["Ga", 0.5, 0.3333, 0.4294], ["Ga", 0.6667, 0.6667, 0.4294], ["Ga", 0.8333, 1.0, 0.4294], ["Ga", 0.6667, 0.1667, 0.4294], ["Ga", 0.8333, 0.5, 0.4294], ["Ga", 0.0, 0.8333, 0.4294], ["Ga", 1.0, 0.3333, 0.4294], ["N", 0.0, 0.5, 0.4159], ["N", 0.1667, 0.8333, 0.4159], ["N", 0.0, 0.0, 0.4159], ["N", 0.1667, 0.3333, 0.4159], ["N", 0.3333, 0.6667, 0.4159], ["N", 0.3333, 0.1667, 0.4159], ["N", 0.5, 0.5, 0.4159], ["N", 0.6667, 0.8333, 0.4159], ["N", 0.5, 0.0, 0.4159], ["N", 0.6667, 0.3333, 0.4159], ["N", 0.8333, 0.6667, 0.4159], ["N", 0.8333, 0.1667, 0.4159], ["Ga", 0.0, 0.5, 0.3744], ["Ga", 0.1667, 0.8333, 0.3744], ["Ga", 0.0, 0.0, 0.3744], ["Ga", 0.1667, 0.3333, 0.3744], ["Ga", 0.3333, 0.6667, 0.3744], ["Ga", 0.3333, 0.1667, 0.3744], ["Ga", 0.5, 0.5, 0.3744], ["Ga", 0.6667, 0.8333, 0.3744], ["Ga", 0.5, 0.0, 0.3744], ["Ga", 0.6667, 0.3333, 0.3744], ["Ga", 0.8333, 0.6667, 0.3744], ["Ga", 0.8333, 0.1667, 0.3744], ["N", 0.1667, 0.6667, 0.3608], ["N", 0.3333, 1.0, 0.3608], ["N", 0.1667, 0.1667, 0.3608], ["N", 0.3333, 0.5, 0.3608], ["N", 0.5, 0.8333, 0.3608], ["N", 0.5, 0.3333, 0.3608], ["N", 0.6667, 0.6667, 0.3608], ["N", 0.8333, 1.0, 0.3608], ["N", 0.6667, 0.1667, 0.3608], ["N", 0.8333, 0.5, 0.3608], ["N", 0.0, 0.8333, 0.3608], ["N", 1.0, 0.3333, 0.3608], ["H", 0.3333, 1.0, 0.3392], ["H", 0.1667, 0.1667, 0.3392], ["H", 0.3333, 0.5, 0.3392], ["H", 0.5, 0.8333, 0.3392], ["H", 0.6667, 0.6667, 0.3392], ["H", 0.6667, 0.1667, 0.3392], ["H", 0.8333, 0.5, 0.3392], ["H", 0.0, 0.8333, 0.3392], ["H", 1.0, 0.3333, 0.3392], ["Ga", 0.9998, 0.5023, 0.9999], ["Ga", 0.1659, 0.8455, 0.9975], ["Ga", 0.9931, 0.0006, 0.0012], ["Ga", 0.1655, 0.3354, 0.0044], ["Ga", 0.3293, 0.6717, 0.0014], ["Ga", 0.3415, 0.173, 0.0008], ["Ga", 0.4945, 0.5005, 0.9965], ["Ga", 0.6649, 0.8343, 0.0008], ["Ga", 0.4994, 0.0055, 0.9968], ["Ga", 0.6677, 0.3453, 0.999], ["Ga", 0.8379, 0.6716, 0.0021], ["Ga", 0.8252, 0.1661, 0.0015], ["N", 0.1624, 0.6742, 0.0123], ["N", 0.3359, 0.0026, 0.0134], ["N", 0.1677, 0.1687, 0.0127], ["N", 0.33, 0.5043, 0.0136], ["N", 0.4987, 0.839, 0.0136], ["N", 0.5011, 0.342, 0.0138], ["N", 0.6641, 0.666, 0.0126], ["N", 0.8274, 0.0019, 0.0148], ["N", 0.6603, 0.1724, 0.0125], ["N", 0.8369, 0.5025, 0.0147], ["N", 0.0023, 0.8412, 0.0145], ["N", 0.998, 0.3329, 0.0144], ["Ga", 0.1655, 0.6683, 0.0543], ["Ga", 0.3342, 0.9994, 0.0544], ["Ga", 0.1671, 0.166, 0.0551], ["Ga", 0.3346, 0.5015, 0.0552], ["Ga", 0.5003, 0.8354, 0.0547], ["Ga", 0.5009, 0.3353, 0.0546], ["Ga", 0.6657, 0.6659, 0.0543], ["Ga", 0.8321, 0.9999, 0.0555], ["Ga", 0.664, 0.167, 0.0542], ["Ga", 0.8335, 0.4995, 0.0553], ["Ga", 0.0012, 0.8342, 0.0552], ["Ga", 0.9991, 0.3334, 0.0557], ["N", 0.0, 0.5, 0.0686], ["N", 0.1667, 0.8333, 0.0686], ["N", 0.0, 0.0, 0.0686], ["N", 0.1667, 0.3333, 0.0686], ["N", 0.3333, 0.6667, 0.0686], ["N", 0.3333, 0.1667, 0.0686], ["N", 0.5, 0.5, 0.0686], ["N", 0.6667, 0.8333, 0.0686], ["N", 0.5, 0.0, 0.0686], ["N", 0.6667, 0.3333, 0.0686], ["N", 0.8333, 0.6667, 0.0686], ["N", 0.8333, 0.1667, 0.0686], ["Ga", 0.0, 0.5, 0.1101], ["Ga", 0.1667, 0.8333, 0.1101], ["Ga", 0.0, 0.0, 0.1101], ["Ga", 0.1667, 0.3333, 0.1101], ["Ga", 0.3333, 0.6667, 0.1101], ["Ga", 0.3333, 0.1667, 0.1101], ["Ga", 0.5, 0.5, 0.1101], ["Ga", 0.6667, 0.8333, 0.1101], ["Ga", 0.5, 0.0, 0.1101], ["Ga", 0.6667, 0.3333, 0.1101], ["Ga", 0.8333, 0.6667, 0.1101], ["Ga", 0.8333, 0.1667, 0.1101], ["N", 0.1667, 0.6667, 0.1236], ["N", 0.3333, 1.0, 0.1236], ["N", 0.1667, 0.1667, 0.1236], ["N", 0.3333, 0.5, 0.1236], ["N", 0.5, 0.8333, 0.1236], ["N", 0.5, 0.3333, 0.1236], ["N", 0.6667, 0.6667, 0.1236], ["N", 0.8333, 1.0, 0.1236], ["N", 0.6667, 0.1667, 0.1236], ["N", 0.8333, 0.5, 0.1236], ["N", 0.0, 0.8333, 0.1236], ["N", 1.0, 0.3333, 0.1236], ["Ga", 0.1667, 0.6667, 0.1651], ["Ga", 0.3333, 1.0, 0.1651], ["Ga", 0.1667, 0.1667, 0.1651], ["Ga", 0.3333, 0.5, 0.1651], ["Ga", 0.5, 0.8333, 0.1651], ["Ga", 0.5, 0.3333, 0.1651], ["Ga", 0.6667, 0.6667, 0.1651], ["Ga", 0.8333, 1.0, 0.1651], ["Ga", 0.6667, 0.1667, 0.1651], ["Ga", 0.8333, 0.5, 0.1651], ["Ga", 0.0, 0.8333, 0.1651], ["Ga", 1.0, 0.3333, 0.1651], ["N", 0.0, 0.5, 0.1787], ["N", 0.1667, 0.8333, 0.1787], ["N", 0.0, 0.0, 0.1787], ["N", 0.1667, 0.3333, 0.1787], ["N", 0.3333, 0.6667, 0.1787], ["N", 0.3333, 0.1667, 0.1787], ["N", 0.5, 0.5, 0.1787], ["N", 0.6667, 0.8333, 0.1787], ["N", 0.5, 0.0, 0.1787], ["N", 0.6667, 0.3333, 0.1787], ["N", 0.8333, 0.6667, 0.1787], ["N", 0.8333, 0.1667, 0.1787], ["Ga", 0.0, 0.5, 0.2201], ["Ga", 0.1667, 0.8333, 0.2201], ["Ga", 0.0, 0.0, 0.2201], ["Ga", 0.1667, 0.3333, 0.2201], ["Ga", 0.3333, 0.6667, 0.2201], ["Ga", 0.3333, 0.1667, 0.2201], ["Ga", 0.5, 0.5, 0.2201], ["Ga", 0.6667, 0.8333, 0.2201], ["Ga", 0.5, 0.0, 0.2201], ["Ga", 0.6667, 0.3333, 0.2201], ["Ga", 0.8333, 0.6667, 0.2201], ["Ga", 0.8333, 0.1667, 0.2201], ["N", 0.1667, 0.6667, 0.2337], ["N", 0.3333, 1.0, 0.2337], ["N", 0.1667, 0.1667, 0.2337], ["N", 0.3333, 0.5, 0.2337], ["N", 0.5, 0.8333, 0.2337], ["N", 0.5, 0.3333, 0.2337], ["N", 0.6667, 0.6667, 0.2337], ["N", 0.8333, 1.0, 0.2337], ["N", 0.6667, 0.1667, 0.2337], ["N", 0.8333, 0.5, 0.2337], ["N", 0.0, 0.8333, 0.2337], ["N", 1.0, 0.3333, 0.2337], ["H", 0.3333, 1.0, 0.2553], ["H", 0.1667, 0.1667, 0.2553], ["H", 0.3333, 0.5, 0.2553], ["H", 0.5, 0.8333, 0.2553], ["H", 0.6667, 0.6667, 0.2553], ["H", 0.6667, 0.1667, 0.2553], ["H", 0.8333, 0.5, 0.2553], ["H", 0.0, 0.8333, 0.2553], ["H", 1.0, 0.3333, 0.2553], ["Ta", 0.1316, 0.629, 0.6508], ["N", 0.5146, 0.5109, 0.7326], ["O", 0.8956, 0.2959, 0.9131], ["O", 0.8772, 0.6913, 0.7215], ["Ta", 0.6012, 0.4095, 0.6559], ["O", 0.041, 0.8262, 0.9032], ["O", 0.4251, 0.5336, 0.8299], ["O", 0.8173, 0.1898, 0.9631], ["O", 0.6959, 0.5927, 0.9235], ["O", 0.4346, 0.3981, 0.8914], ["O", 0.8765, 0.5177, 0.9229], ["Si", 0.4275, 0.0826, 0.6518], ["N", 0.1568, 0.6729, 0.8753], ["N", 0.4863, 0.6995, 0.9098], ["Ta", 0.5197, 0.0837, 0.8998], ["O", 0.3801, 0.8575, 0.9044], ["Si", 0.4578, 0.8417, 0.7147], ["N", 0.1236, 0.7837, 0.632], ["Si", 0.4436, 0.7168, 0.6553], ["O", 0.5047, 0.9924, 0.9558], ["O", 0.1756, 0.3501, 0.6899], ["O", 0.4729, 0.0691, 0.8643], ["O", 0.0604, 0.4319, 0.8419], ["Si", 0.3083, 0.4017, 0.6666], ["O", 0.9888, 0.2132, 0.81], ["Si", 0.2605, 0.0528, 0.9439], ["O", 0.7029, 0.3579, 0.6325], ["O", 0.0185, 0.8067, 0.6782], ["O", 0.4698, 0.9878, 0.6333], ["O", 0.3747, 0.1764, 0.9629], ["Ta", 0.7946, 0.8958, 0.6471], ["O", 0.0037, 0.531, 0.7774], ["Si", 0.6859, 0.9748, 0.7949], ["O", 0.855, 0.6551, 0.7875], ["O", 0.1847, 0.9055, 0.9602], ["Ta", 0.6555, 0.2053, 0.7114], ["O", 0.5366, 0.7626, 0.7259], ["O", 0.0041, 0.4825, 0.6304], ["O", 0.1481, 0.2564, 0.8541], ["Ta", 0.9211, 0.7848, 0.7566], ["O", 0.1633, 0.5192, 0.7386], ["O", 0.6204, 0.3592, 0.7105], ["O", 0.5126, 0.3395, 0.7891], ["Si", 0.7841, 0.5498, 0.9454], ["O", 0.0824, 0.5412, 0.6874], ["O", 0.7361, 0.7637, 0.7554], ["Ta", 0.4698, 0.7185, 0.8091], ["O", 0.882, 0.6786, 0.9651], ["O", 0.4849, 0.6041, 0.7765], ["O", 0.847, 0.0807, 0.6348], ["Ta", 0.407, 0.3907, 0.7673], ["O", 0.8843, 0.1782, 0.8634], ["Si", 0.8183, 0.3914, 0.9017], ["O", 0.29, 0.6869, 0.7936], ["O", 0.824, 0.0312, 0.776], ["Ta", 0.488, 0.8182, 0.9428], ["O", 0.828, 0.7741, 0.6259], ["Ta", 0.0267, 0.1459, 0.7748], ["O", 0.0153, 0.4659, 0.962], ["Si", 0.1181, 0.906, 0.6526], ["O", 0.9852, 0.6153, 0.829], ["O", 0.1443, 0.0819, 0.8021], ["O", 0.4226, 0.805, 0.6812], ["O", 0.6367, 0.8286, 0.9621], ["Ta", 0.3488, 0.6904, 0.8808], ["O", 0.1868, 0.94, 0.8513], ["Ta", 0.2791, 0.0801, 0.8237], ["O", 0.8469, 0.2869, 0.7056], ["O", 0.4179, 0.0777, 0.8011], ["O", 0.0177, 0.2393, 0.7411], ["O", 0.5511, 0.4979, 0.6302], ["Si", 0.8401, 0.1344, 0.8958], ["O", 0.3213, 0.7972, 0.7338], ["Si", 0.9013, 0.5466, 0.7997], ["O", 0.0738, 0.2687, 0.9481], ["O", 0.3769, 0.2522, 0.8411], ["O", 0.765, 0.3925, 0.8049], ["O", 0.9228, 0.0714, 0.9115], ["O", 0.5527, 0.1736, 0.675], ["O", 0.6775, 0.1104, 0.8063], ["O", 0.5349, 0.8705, 0.7801], ["Si", 0.0245, 0.5463, 0.8551], ["O", 0.5681, 0.01, 0.7155], ["Si", 0.8579, 0.722, 0.6888], ["O", 0.0585, 0.9973, 0.6366], ["Si", 0.4761, 0.3689, 0.713], ["N", 0.3037, 0.6644, 0.6334], ["O", 0.1007, 0.7874, 0.7605], ["O", 0.6535, 0.2794, 0.9027], ["Si", 0.0254, 0.1044, 0.9388], ["N", 0.6016, 0.8028, 0.6377], ["Ta", 0.1945, 0.864, 0.8871], ["O", 0.1636, 0.1068, 0.9288], ["O", 0.4241, 0.2024, 0.6317], ["Si", 0.017, 0.2686, 0.8418], ["Si", 0.5764, 0.6713, 0.7458], ["O", 0.6736, 0.0421, 0.9006], ["O", 0.8037, 0.8361, 0.6847], ["Ta", 0.5078, 0.5384, 0.9222], ["Ta", 0.056, 0.3824, 0.7121], ["O", 0.2737, 0.0001, 0.6667], ["O", 0.4253, 0.7647, 0.8458], ["N", 0.4506, 0.4923, 0.9582], ["N", 0.419, 0.3471, 0.6794], ["O", 0.2223, 0.3187, 0.7771], ["O", 0.3339, 0.6957, 0.9625], ["O", 0.0117, 0.9809, 0.7562], ["O", 0.3312, 0.043, 0.913], ["O", 0.2701, 0.4984, 0.8789], ["O", 0.9531, 0.999, 0.964], ["O", 0.3723, 0.258, 0.7372], ["Ta", 0.1841, 0.6739, 0.7616], ["Ta", 0.6098, 0.2252, 0.7911], ["O", 0.6851, 0.4064, 0.9623], ["O", 0.4082, 0.571, 0.6707], ["O", 0.7527, 0.5754, 0.6733], ["O", 0.2379, 0.3505, 0.6359], ["Ta", 0.3411, 0.393, 0.8578], ["Si", 0.9538, 0.3141, 0.9492], ["O", 0.6633, 0.8534, 0.8183], ["O", 0.6404, 0.2156, 0.753], ["O", 0.8752, 0.4469, 0.8709]]}, "definitions": "The barrier for holes is the channel's valence edge less the insulator's, and that for electrons is the insulator's conduction edge less the channel's. By our own rule, the glass's valence edge passes over one filled level for every 20 anions, which in oxides usually puts it 0.2 to 0.7 eV under the highest, and with nitrogen can put it further. Its conduction edge passes over up to as many empty levels that are spread over fewer than ten atoms.", "run_times": ["r²SCAN and HSE06 on the channel's crystal (4 atoms): 11 s on 16 vCPUs (Intel Xeon).", "melt, quench and vibrations of the glass with PET-MAD, 6 runs (107 atoms): 2,102 to 2,209 s each on 4 vCPUs (AMD EPYC).", "r²SCAN relaxation of the glass in the DFT code, 6 runs (107 atoms): 176 to 230 s each on 16 vCPUs (AMD EPYC, Intel Xeon).", "levels of the glass in the DFT code, once with HSE06 and twice with dielectric-dependent PBE0, 6 runs (107 atoms): 232 to 495 s each on 16 vCPUs (AMD EPYC, Intel Xeon).", "melt and quench of the insulator on the channel with PET-MAD, 10 runs (290 atoms): 1,155 to 1,581 s each on 16 vCPUs (AMD EPYC).", "r²SCAN relaxation of the stack in the DFT code, 10 runs (380 atoms): 465 to 951 s each on 16 vCPUs (AMD EPYC, Intel Xeon)."]}